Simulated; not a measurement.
{"formula": "BiVO4", "space_group": "I4_1/a", "property": "relaxed structure and ground state", "method": {"name": "BEEF-vdW", "program": "VASP 6.6.1", "in_general": "The crystal is relaxed with density functional theory in VASP, a plane-wave PAW code, using BEEF-vdW, a nonlocal van der Waals functional that was trained on molecules, solids and surfaces, with spin. DFT starts from a learned potential's guess (PET-MAD or PET-OMat) where that lies near the starting structure, and from the starting structure too where the guess goes far. A few collinear magnetic orders are tried wherever a moment survives, and the relaxation keeps the starting symmetry unless such an order lowers it. All this is at 0 K, for perfectly ordered crystals, without zero-point energy, spin–orbit coupling or a Hubbard U. VASP gives the energies, forces and stresses, and our own optimiser moves the atoms and the cell, with the stress corrected for the finite cutoff.", "caveats": ["Spin–orbit coupling, which is left out, may narrow this gap. In our tests on 266 insulators with bismuth, pooled over methods from PBE and r²SCAN to hybrids and G₀W₀, it took 0.45 eV off the gap in the median, and up to 1.7."]}, "values": {"volume_Å3_per_atom": 13.29, "density_g_per_cm3": 6.74, "formation_energy_eV_per_atom": -1.978, "band_gap_eV": 2.26, "least_direct_gap_eV": 2.3, "magnetic_order": "none"}, "structure": {"origin_choice": 2, "cell": {"a": 5.187, "c": 11.858}, "sites": [["Bi", "4a", 0, 0.25, 0.125], ["V", "4b", 0, 0.25, 0.625], ["O", "16f", 0.1379, -0.0015, 0.2973]], "relaxed_in": "BEEF-vdW", "starting_structure": "a calculated one from the Materials Project", "before_relaxation": {"space_group": "I4_1/a", "origin_choice": 2, "cell": {"a": 5.122, "c": 11.592}, "sites": [["Bi", "4a", 0, 0.25, 0.125], ["V", "4b", 0, 0.25, 0.625], ["O", "16f", 0.141, 0, 0.2959]]}}, "measured": ["Measured at 295 K, in space group C2/c: a = 7.247 Å, b = 11.697 Å, c = 5.090 Å and β = 134.22° (Sleight et al., Materials Research Bulletin, 1979; COD 9013437). The relaxed volume is 3.2% larger. The relaxed crystal is more symmetric than the measured one: its cell's shape differs by strains of up to 1.2%, and its atoms are displaced by up to 0.10 Å."], "notes_on_the_results": {"notes": ["Relaxed BiVO₄: space group I4_1/a, 12 atoms in the primitive cell, 13.29 Å³ per atom, 6.74 g/cm³", "Neighbours: Bi has 8 O (4 at 2.47 and 4 at 2.53 Å) [BiO₈ triangular dodecahedron]. V has 4 O at 1.74 Å [VO₄ tetrahedron, angles 106 to 116°]. O has 1 V at 1.74 Å and 2 Bi at 2.47 and 2.53 Å. The shortest Bi–V distance is 3.67 Å, Bi–Bi 3.94 Å and V–V 3.94 Å.", "Formation energy: −1.978 eV per atom, from rhombohedral Bi (space group R-3m), bcc V (space group Im-3m) and O₂ molecules.", "Magnetism: no moments survive from a start with parallel spins.", "Band gap (BEEF-vdW): 2.26 eV, indirect, from a point near k = (0.27, 0.4, 0) to a point near k = (0.09, 0.49, 0). At their nearest, the two edges' k-points lie 0.25 Å⁻¹ apart. The least direct gap is 2.30 eV, at a point near k = (0.11, 0.45, 0). Spin–orbit coupling, which is left out, may narrow this gap. In our tests on 266 insulators with bismuth, pooled over methods from PBE and r²SCAN to hybrids and G₀W₀, it took 0.45 eV off the gap in the median, and up to 1.7. Here k is in the reciprocal axes of the conventional cell."]}, "run_times": {"this_calculation": ["The learned potential PET-OMat, first guess at the structure, which DFT may not use (12 atoms): 10 s on 4 vCPUs (AMD EPYC).", "VASP, BEEF-vdW single point, 2 runs (12 atoms): 54 s (32 k-points, spin-polarised, light settings) and 1.8 min (128 k-points) on 16 vCPUs.", "The learned potential PET-OMat, finite-difference Hessian to precondition DFT's relaxation (12 atoms): 10 s on 4 vCPUs (AMD EPYC).", "VASP, BEEF-vdW relaxation (12 atoms, 32 k-points, 4 steps): 2.2 min on 16 vCPUs (Intel Xeon).", "VASP, BEEF-vdW single point with band energies (12 atoms, 75 k-points, bands at 147 k-points): 5.0 min on 16 vCPUs (AMD EPYC).", "Together these used 2.7 vCPU-hours."]}}